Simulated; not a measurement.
{"formula": "Sc4Ru3Ir", "space_group": "I4/mmm", "property": "electric field gradients and quadrupole couplings", "method": {"name": "r²SCAN", "program": "dft", "known_error": "These runs use's own PAW data, which differ from the ground state's."}, "notes": ["The gradients are for atoms at rest. Vzz is the tensor's principal value of largest size. A coupling is the size of eQVzz/h, for the isotope's tabulated quadrupole moment Q (Stone, IAEA, INDC(NDS)-0833, 2021). A site's number counts its element's sites in the structure's order.", "Spin–orbit coupling is left out, which can move the gradients at and beside Ir. In our tests it moved some heavy elements' by next to nothing, and Bi's in Bi₂Se₃ by over half."], "caution": "Some of these results are doubtful; see the notes after them.", "structure": {"cell": {"a": 4.517, "c": 12.799}, "sites": [["Sc", "8g", 0, 0.5, 0.126], ["Ru", "2a", 0, 0, 0], ["Ru", "4e", 0, 0, 0.2497], ["Ir", "2b", 0, 0, 0.5]], "relaxed_in": "r²SCAN", "starting_structure": "a calculated one from the Alexandria database"}, "values": {"sites": {"Sc": {"Vzz_1e21_V_per_m2": 0.29, "asymmetry": 0.64, "isotope": "45Sc", "quadrupole_coupling_size_MHz": 1.54, "highest_NQR_line_MHz": 0.316}, "Ru1": {"Vzz_1e21_V_per_m2": -1.64, "asymmetry": 0.0, "isotope": "101Ru", "quadrupole_coupling_size_MHz": 18.2, "highest_NQR_line_MHz": 5.47}, "Ru2": {"Vzz_1e21_V_per_m2": 0.63, "asymmetry": 0.0, "isotope": "101Ru", "quadrupole_coupling_size_MHz": 6.99, "highest_NQR_line_MHz": 2.1}, "Ir": {"Vzz_1e21_V_per_m2": 1.95, "asymmetry": 0.0, "Vzz_axis": "along c", "isotope": "191Ir", "quadrupole_coupling_size_MHz": 38.5, "highest_NQR_line_MHz": 19.2}}}, "ground_state": {"method": "r²SCAN", "program": "dft", "energy_above_hull_meV_per_atom": 0, "magnetic_order": "none"}, "notes_on_the_results": {"notes": ["At Ir, a coarser mesh of k-points changes the gradient by 14%.", "By Löwdin's projections in the DFT code, Ir's d orbitals hold 8.15 electrons, and dxy + dx²−y² − (dxz + dyz)/2 − dz² is −0.01, with z along the axis of Vzz. These counts move charge from anions to cations, so they compare only between sites with like neighbours, and to about 0.03 electron. A positive imbalance makes Vzz more positive, but uneven p orbitals, which aren't counted, often outweigh it.", "The gradient at Ir is less sure than the known error says.", "At Sc, Ru1 and Ru2, a coarser mesh of k-points may change the gradient by up to a quarter, or by 0.04 × 10²¹ V/m² where it is small."]}, "run_times": {"this_property": ["r²SCAN single point with electric field gradients (8 atoms, 3,087 k-points): 58 s on 4 vCPUs (Intel Xeon).", "r²SCAN single point with electric field gradients on a coarser k-mesh as a check (8 atoms, 1,600 k-points): 38 s on 4 vCPUs (Intel Xeon).", "r²SCAN single point (8 atoms, 800 k-points): 24 s on 4 vCPUs (AMD EPYC).", "Together these used 8.0 vCPU-minutes."]}}